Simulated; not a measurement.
{"material": "amorphous Si₈₉Ca₁₁ oxynitride with 27% N", "nominal_atomic_percent": {"Ca": 4.13, "N": 16.87, "O": 45.61, "Si": 33.39}, "how_its_cells_were_made": "The learned potential PET-MAD-S 1.6 cooled 6 melts of about 99 atoms (starting temperature 3900 to 4400 K) at 86 to 97 K/ps, with its pressure corrected to DFT's, to 45% of their starting temperature, and then to 300 K in a few ps. VASP, in r²SCAN+rVV10 without spin, then relaxed each glass's atoms and volume at 0 K. Springs kept the hot anions from pairing. So fast a quench leaves more disorder than a real glass has, and the composition may really crystallise or unmix.", "cell": "Number 1 of 6. One cell's values scatter about the glass's.", "atoms_in_the_cell": {"Ca": 4, "N": 16, "O": 44, "Si": 32}, "structure": {"method": "A learned potential's quench, last relaxed in r²SCAN+rVV10 by our DFT code.", "cubic_cell_side_angstrom": 11.025, "positions_angstrom": {"Ca": [[0.42, 4.81, 5.71], [6.17, 1.56, 10.0], [2.43, 4.62, 2.84], [3.25, 4.31, 9.33]], "N": [[6.89, 5.75, 7.97], [5.87, 8.29, 3.83], [1.17, 0.99, 8.37], [6.22, 0.57, 7.88], [3.72, 5.57, 0.52], [5.01, 10.19, 5.72], [9.84, 1.4, 2.06], [5.48, 1.22, 3.36], [9.94, 5.94, 7.33], [1.66, 7.33, 0.1], [10.69, 5.37, 10.13], [6.73, 10.02, 1.82], [4.15, 10.21, 2.98], [5.84, 4.33, 10.27], [8.11, 5.96, 10.66], [8.71, 3.95, 8.77]], "O": [[0.15, 7.76, 8.96], [7.21, 2.3, 1.64], [6.37, 9.84, 10.23], [5.26, 7.43, 6.3], [10.15, 6.98, 1.13], [6.87, 3.67, 3.81], [1.41, 9.76, 6.92], [5.06, 9.11, 8.26], [9.03, 3.36, 0.33], [8.45, 9.27, 3.79], [0.93, 4.95, 1.42], [0.81, 8.8, 4.61], [0.65, 0.49, 5.1], [8.23, 4.45, 5.99], [1.68, 9.84, 9.59], [9.9, 9.81, 6.0], [5.92, 7.18, 9.92], [1.44, 3.1, 4.49], [8.69, 1.62, 7.38], [1.38, 6.19, 3.99], [3.18, 1.06, 4.88], [8.11, 0.61, 0.03], [1.95, 6.95, 6.25], [7.4, 8.8, 6.08], [8.6, 8.86, 0.1], [1.57, 1.16, 2.76], [6.52, 2.46, 6.09], [3.72, 7.57, 2.11], [4.05, 8.49, 10.8], [10.08, 1.8, 9.61], [2.76, 7.81, 8.65], [0.97, 0.96, 0.29], [3.3, 8.12, 4.49], [10.93, 3.07, 7.38], [1.51, 5.6, 8.28], [4.06, 5.77, 7.71], [2.67, 3.3, 7.29], [4.99, 0.79, 0.65], [5.62, 4.91, 5.74], [3.52, 0.03, 7.93], [1.41, 3.02, 9.62], [5.04, 3.69, 1.99], [7.67, 7.43, 1.98], [7.78, 0.26, 5.46]], "Si": [[1.83, 7.53, 4.72], [2.64, 6.61, 7.62], [8.63, 7.3, 0.67], [5.04, 4.63, 0.66], [8.66, 1.91, 1.02], [5.32, 8.67, 9.79], [10.94, 6.17, 8.63], [8.44, 9.81, 5.33], [9.58, 2.59, 8.25], [9.17, 4.61, 10.32], [0.44, 9.99, 5.65], [4.47, 0.2, 4.38], [7.26, 1.16, 6.73], [6.14, 2.66, 2.79], [0.63, 1.58, 9.87], [5.32, 0.05, 2.01], [4.25, 8.55, 3.26], [1.7, 1.52, 4.39], [8.48, 5.15, 7.48], [1.42, 2.62, 7.91], [0.4, 6.12, 0.52], [6.67, 5.77, 9.71], [7.21, 8.74, 2.86], [7.54, 10.09, 0.31], [5.0, 10.55, 7.45], [3.32, 7.22, 0.58], [6.82, 3.86, 5.41], [5.53, 5.99, 6.94], [2.0, 10.6, 8.17], [0.35, 1.19, 1.76], [5.88, 8.68, 5.5], [1.53, 8.23, 9.67]]}}, "density": {"method": "The volume that VASP's r²SCAN+rVV10 gave after the learned potential's quench.", "known_error": "It was 4% from the measured density (root mean square) in 45 oxide glasses and dense films.", "g_per_cm3": 2.46}, "thermal_conductivity": {"method": "Calculated by the harmonic theory of Allen and Feldman, in r²SCAN+rVV10 without spin, by our plane-wave PAW DFT code. That relaxed the cell's atoms again at its volume, to 0.003 eV/Å, and found its force constants by perturbation theory, at 500 eV and Γ. They were interpolated to 4×4×4 wavevectors, with the long-ranged forces of the Born charges. A mode's diffusivity sums its couplings to the others by the heat flux, and we gave that sum's delta function a Gaussian's standard deviation of 1.6 meV, which is four spacings of the lower half of the modes. The modes have Bose–Einstein statistics, and the structure is frozen at every temperature. Anharmonicity, the long free paths of sound waves, any electrons' heat and a film's interfaces are left out.", "known_error": "It usually reads low, and it failed its check on films. For about 55 bulk oxide glasses at room temperature, it gave a median 0.8 of the measured value, and 0.65 to 1.1 for eight in ten. About a quarter of those were measured as diffusivities, which we multiplied by our own heat capacities. For 19 oxide and nitride films the median was 0.8 too, but that range was 0.5 to 1.6, and it predicted the changes between one laboratory's films no better than assuming none. In–Zn and In–Ga–Zn oxides read 0.45 to 0.75, and no oxide of Hf or Zr could be checked. Other temperatures are nearly unchecked, and the cold values can be much lower still, as Si₃N₄'s was at 100 K.", "at_300_k_w_per_m_k": 0.908, "along_x_y_and_z_at_300_k_w_per_m_k": [0.992, 0.827, 0.904], "by_temperature_w_per_m_k": {"100 K": 0.423, "150 K": 0.607, "200 K": 0.738, "250 K": 0.835, "300 K": 0.908, "400 K": 1.01, "500 K": 1.07, "600 K": 1.11}}, "dielectric_response": {"method": "Perturbation theory in r²SCAN+rVV10 by our DFT code, on a shifted 2×2×2 mesh, with the ions' part from the harmonic modes at Γ. One soft mode can dominate that part in a cell.", "known_error": "These weren't themselves checked against measurements. In 356 oxide cells both constants were a median 2% above those of a method in VASP, whose static constant erred by about 25% against measured oxides. That one was 1.6 to 1.8 times too high for five of nine films with much La or Zr, and only 0.4 to 0.6 of the four highest measured constants, those of Nb₂O₅, SrTa₂O₆, LaLuO₃ and a bismuth borate.", "electronic_dielectric_constant": 2.63, "static_dielectric_constant": 6.17, "mean_born_charges_e": {"Ca": 2.34, "N": -2.03, "O": -1.75, "Si": 3.13}}, "run_times": ["r²SCAN+rVV10 relaxation, perturbation theory with a field and Allen–Feldman sums in our DFT code (96 atoms): 377 s on 16 vCPUs (AMD EPYC)."]}